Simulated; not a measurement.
{"formula": "Ca3YS4", "space_group": "Cmmm", "property": "Bader charges", "method": {"name": "r²SCAN, with Bader's analysis of the density", "program": "our DFT code", "known_error": "In our tests on over 100 crystals, our DFT code's and VASP's mean charges of an element differed by 0.01 e in the median, and by about 0.3 e at most, in perchlorates, where our DFT code's match a calculation with all the electrons."}, "notes": ["A Bader charge is not an oxidation state: in a salt it's usually smaller, and in an alloy it also counts how the atoms share the space.", "Our own script averages the atoms' charges, and gives any maximum of the density on a bond between two like atoms of a non-metal or metalloid to those atoms.", "Electrons between the atoms, as in an electride, count as an atom's unless the density has a maximum there."], "structure": {"cell": {"a": 7.984, "b": 11.282, "c": 3.972}, "sites": [["Ca", "2a", 0, 0, 0], ["Ca", "4f", 0.25, 0.25, 0.5], ["Y", "2b", 0.5, 0, 0], ["S", "4h", 0.2548, 0, 0.5], ["S", "4i", 0, 0.2532, 0]], "relaxed_in": "r²SCAN", "starting_structure": "a calculated one from the Alexandria database"}, "values": {"mean_charges_e": {"Ca": 1.47, "Y": 1.88, "S": -1.57}, "mean_basin_volumes_Å3": {"Ca": 13.2, "Y": 15.3, "S": 31.0}}, "ground_state": {"method": "r²SCAN", "program": "our DFT code", "energy_above_hull_meV_per_atom": 15, "magnetic_order": "none"}, "run_times": {"this_property": ["Our DFT code, r²SCAN single point with Bader charges (8 atoms, 540 k-points): 21 s on 4 vCPUs (AMD EPYC)."]}}